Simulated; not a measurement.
{"formula": "LiFePO4", "space_group": "Pnma", "property": "the band gap in the modified Becke–Johnson potential, a semilocal stand-in for a hybrid", "method": {"name": "the mBJ potential, starting from the crystal as relaxed in r²SCAN+U (U = 2.5 eV on Fe)", "program": "VASP 6.6.1", "run_in": "mBJ", "in_general": "Tran and Blaha's potential (2009) is made for gaps. It is self-consistent on the ground state's structure and magnetic order, without spin–orbit coupling. In our tests against measured gaps, it erred by 0.2 eV without bias for 29 common s–p semiconductors, where r²SCAN was 0.55 too low. mBJ averaged 0.7 too low for wide-gap insulators, 0.4 for empty d shells and 1.3 for copper(I). Open d shells can be far off. VASP gives the potential and its levels, and our own scripts find the band edges.", "caveats": ["The authors of mBJ fitted its two parameters to the measured band gaps of 23 solids, and this crystal may have been among them."]}, "values": {"band_gap_in_mBJ_in_eV": 3.15, "excess_of_the_least_direct_gap_over_the_band_gap_in_mBJ_in_eV": 0.01}, "structure": {"cell": {"a": 10.317, "b": 6.009, "c": 4.688}, "sites": [["Li", "4a", 0, 0, 0], ["Fe", "4c", 0.2186, 0.25, 0.4716], ["P", "4c", 0.4063, 0.25, 0.9169], ["O", "4c", 0.044, 0.25, 0.7102], ["O", "4c", 0.4051, 0.25, 0.2419], ["O", "8d", 0.1651, 0.5462, 0.2843]], "relaxed_in": "r²SCAN+U (U = 2.5 eV on Fe)", "starting_structure": "a measured one from the Crystallography Open Database"}, "notes_on_the_results": {"notes": ["Band gap in mBJ, by VASP, on the structure and in the magnetic order that r²SCAN+U gave: 3.15 eV, indirect, from the zone-boundary point k = (0, 0.5, 0.5) to the zone-boundary point k = (0, 0, 0.5). The least direct gap is 3.16 eV, at the zone-boundary point k = (0, 0, 0.5). It has no U, but was started by a run in r²SCAN with one, in the ground state's filling of the d orbitals, and kept that filling. Here k is in the reciprocal axes of the conventional cell.", "The potential's strength c, which follows from the cell's mean of |∇ρ|/ρ, is 1.45. Becke and Johnson's own potential has c = 1.", "Band gap in r²SCAN+U itself, by our DFT code in the ground state: 3.43 eV, indirect, from the zone-boundary point k = (0, 0.5, 0.5) to Γ.", "Moments within atomic spheres in mBJ: Fe 3.52 μB (r²SCAN+U has 3.46)."]}, "run_times": {"this_calculation": ["VASP, mBJ ground state and band-edge search, including its r²SCAN+U start (28 atoms, 36 k-points, spin-polarised): 44 min on 16 vCPUs (AMD EPYC)."]}}